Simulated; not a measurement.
{"formula": "DyVO4", "space_group": "I4_1/amd", "property": "the elastic constants, and the bulk, shear and Young's moduli, in a hybrid", "method": {"name": "small strains in a hybrid, starting from the crystal as relaxed in HSEsol", "program": "dft", "run_in": "HSEsol", "as_run": ["The DFT code strained the relaxed crystal in HSEsol. Its stresses are corrected for a coarse k-mesh by runs of r²SCAN."], "in_general": "The crystal is strained slightly along each independent direction, in the hybrid that relaxed it and its own magnetic order. Each cell's atoms are relaxed on a coarse k-mesh, and r²SCAN's change of stress on a fine one corrects for that, except in a magnetic or correlated insulator, or where a strain nearly closes r²SCAN's gap. The moduli are Hill's means at 0 K. The DFT code relaxes the crystal and each strained cell's atoms, and gives the stresses. Our own scripts combine them and fit the constants.", "caveats": ["Our PAW files hold the 4f electrons of Dy in the core, as those of a trivalent ion, so its 4f moments and levels are left out unless a method treats that shell by name."]}, "notes": ["The DFT code strained the relaxed crystal in HSEsol. Its stresses are corrected for a coarse k-mesh by runs of r²SCAN."], "caution": "Some of these results are doubtful; see the notes after them.", "structure": {"origin_choice": 2, "cell": {"a": 7.064, "c": 6.206}, "sites": [["Dy", "4a", 0, 0.75, 0.125], ["V", "4b", 0, 0.25, 0.375], ["O", "16h", 0, 0.0666, 0.201]], "relaxed_in": "HSEsol", "starting_structure": "a measured one from the Crystallography Open Database"}, "values": {"bulk_modulus_in_GPa": 152, "shear_modulus_in_GPa": 57, "Young's_modulus_in_GPa": 151}, "notes_on_the_results": {"notes": ["Elastic constants in GPa (atoms relaxed under strains of about 1%, x along a and y in the plane of a and b): C₁₁ = 275, C₁₂ = 52.7, C₁₃ = 94.5, C₃₃ = 353, C₄₄ = 51.6, C₆₆ = 18.3.", "A polycrystal, by Hill's mean: bulk modulus 152 GPa, shear modulus 56.5 GPa, Young's modulus 151 GPa, Poisson's ratio 0.33. The crystal is so anisotropic that the mean is only a rough guide, since Reuss's and Voigt's bounds put the shear modulus between 44.7 and 68.4 GPa.", "Held at the hybrid's lattice and not its own, and with its atoms relaxed, r²SCAN gives a bulk modulus of 165 GPa and a shear modulus of 55.5 GPa."]}, "run_times": {"this_calculation": ["r²SCAN relaxation in a fixed cell for the elastic constants, 3 runs (12 atoms, 5×5×5 k-mesh): from 11 s (3 steps) to 47 s (5 steps) on 4 vCPUs, summing to 77 s.", "r²SCAN relaxation in a fixed cell for the elastic constants, 2 runs (12 atoms, 5×5×5 k-mesh, 7 steps): 22 s each on 16 vCPUs (AMD EPYC).", "HSEsol relaxation in a fixed cell for the elastic constants, 4 runs (12 atoms, 3×3×3 k-mesh): from 37 s (3 steps) to 1.9 min (4 steps) on 16 vCPUs, summing to 4.4 min.", "r²SCAN single point for the elastic constants, 8 runs (12 atoms): from 4 s (3×3×3 k-mesh) to 12 s (5×5×5 k-mesh) on 4 vCPUs, summing to 53 s.", "Together these used 91 vCPU-minutes."]}}